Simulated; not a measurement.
{"formula": "TaNb2O6", "space_group": "P4_2/mnm", "property": "vacancy", "of": {"defect": "O vacancy", "site": ["O", "8j", 0.2983, 0.2983, 0.3363], "charge": 0}, "method": {"name": "r²SCAN supercell, relaxed in a fixed cell", "program": "dft", "known_error": "In 25 pure metals the vacancy's energy was 0.3 eV from the measured one on average and up to 1.1 eV off, and O's in twelve oxides 0.8 eV and up to 1.9; no alloy or metallic compound was checked, and of magnetic compounds only two oxides, whose O vacancies were 0.3 and 0.9 eV too high."}, "notes": ["It is in a supercell of 72 atoms that repeats every 9.8 Å.", "In the compound the chemical potential of O is at most its element's, and wherever it is lower, the vacancy costs less by as much.", "An element's sites are numbered in the order in which the structure lists them.", "The values leave out spin–orbit coupling."], "structure": {"cell": {"a": 4.923, "c": 8.823}, "sites": [["Ta", "2a", 0, 0, 0], ["Nb", "4e", 0, 0, 0.3492], ["O", "4f", 0.2798, 0.2798, 0], ["O", "8j", 0.2983, 0.2983, 0.3363]], "relaxed_in": "r²SCAN", "starting_structure": "a calculated one from the Alexandria database"}, "values": {"formation_energy_with_its_atom_put_in_its_element_eV": 5.51, "the_same_with_no_atom_moved_eV": 6.33, "element_as": "O₂ molecules", "change_of_net_moment_muB": 0.0}, "ground_state": {"method": "r²SCAN", "program": "dft", "energy_above_hull_meV_per_atom": 37, "magnetic_order": "none"}, "notes_on_the_results": {"notes": ["Of the sites that DFT relaxed, the cheapest is O2. The energy with no atom moved is rough, since it adds the gain by relaxing as found on the relaxation's coarser k-points.", "Relaxing moves the nearest atoms: 1 Ta by 0.26 Å inwards; 2 Nb by 0.17 to 0.30 Å inwards. The distances that shorten by 0.4 Å or more, to under 3.6 Å, are 2 Nb–Ta from 3.73 to 3.29 Å and 1 Nb–Nb from 3.90 to 3.44 Å.", "Some of its spins oppose each other, with up to 0.2 μB on one atom.", "The final run's finer k-points raised the vacancy's energy by 0.09 eV, which is included. The vacancy is set against the supercell relaxed without it, which lies 0.02 eV under the undistorted crystal. A learned potential (PET-OMat) gave DFT its first guesses, and found no other low minimum by pushing the atoms around this vacancy. Also relaxed: O1, 0.04 eV higher (its largest move is Nb's 0.36 Å and its shortest new contact is Nb–Ta at 3.18 Å)."]}, "run_times": {"this_property": ["The learned potential PET-OMat, relaxations of a supercell with a vacancy (71 atoms, 2 defect positions): 69 s on 16 vCPUs (Intel Xeon).", "r²SCAN relaxation in a fixed cell, 8 runs (16 k-points): from 70 s (71 atoms, 10 steps) to 4.5 min (71 atoms, spin-polarised, 6 steps) on 16 vCPUs (Intel Xeon), summing to 20 min.", "r²SCAN single point, 12 runs: from 74 s (71 atoms, 16 k-points, spin-polarised) to 14 min (71 atoms, 200 k-points, spin-polarised) on 16 vCPUs (Intel Xeon), summing to 33 min.", "r²SCAN single point, 2 runs (18 atoms): 8 s (64 k-points) and 30 s (800 k-points) on 4 vCPUs (Intel Xeon Platinum 8488C).", "r²SCAN single point (71 atoms, 200 k-points, spin-polarised): 11 min on 32 vCPUs (Intel Xeon).", "Together these used 20 vCPU-hours.", "Its runs, timed or not, include those on the perfect crystal, but not any shared ones behind its element's energy."]}}